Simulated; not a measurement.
{"formula": "Pr2MoB2O9", "space_group": "P-1", "property": "doping limits", "method": {"name": "r²SCAN supercells of the charged native defects, at one k-point, corrected for their size, and set against HSE06's band edges", "program": "VASP 6.6.1, with our DFT code for the band edges and the permittivity, and pydefect 0.10.1 for the correction", "known_error": "Where two crystals' limits differed by 0.75 eV or more, the one with the lower value had reached the higher measured carrier density in 26 of 26 p-type pairs, mostly against three oxides, and 36 of 47 n-type ones, and in wide gaps the limits can be too hopeful by 0.7 eV or more."}, "notes": ["A limit is the Fermi level at which the first of these native defects costs nothing, and says nothing of whether a dopant dissolves or is shallow.", "The remaining notes are on the crystal's structure and ground state.", "Pr is calculated as trivalent, with its 4f electrons held in the core, so their moment and levels are left out. Its PAW file is pslibrary's, regenerated with an added f projector that was set by agreement with VASP.", "Pr's filled 4f level can really lie above the anions' bands, and narrow the gap greatly.", "The gap in r²SCAN is usually too narrow, unless a real 4f level lies inside it."], "caution": "Some of these results are doubtful; see the notes after them.", "values": {"host_band_gap_eV": 4.73, "p_type_limit_above_valence_band_eV": null, "n_type_limit_below_conduction_band_eV": 0.49, "growth_for_these_limits": "the best for each doping", "are_only_lower_bounds": true}, "structure": {"cell": {"a": 5.311, "b": 7.036, "c": 10.633, "alpha": 74.89, "beta": 76.24, "gamma": 73.38}, "sites": [["Pr", "2i", 0.1304, 0.4204, 0.3145], ["Pr", "2i", 0.3449, 0.2948, 0.9519], ["Mo", "2i", 0.4666, 0.7905, 0.4193], ["B", "2i", 0.0425, 0.9114, 0.1369], ["B", "2i", 0.2386, 0.7483, 0.8443], ["O", "2i", 0.0248, 0.7182, 0.1448], ["O", "2i", 0.0471, 0.6444, 0.8599], ["O", "2i", 0.1904, 0.9569, 0.8151], ["O", "2i", 0.1925, 0.3165, 0.5567], ["O", "2i", 0.2663, 0.9754, 0.0765], ["O", "2i", 0.2677, 0.7093, 0.5697], ["O", "2i", 0.3595, 0.0552, 0.378], ["O", "2i", 0.4211, 0.6729, 0.2993], ["O", "2i", 0.4897, 0.6366, 0.8656]], "relaxed_in": "r²SCAN", "starting_structure": "a measured one from the Crystallography Open Database"}, "ground_state": {"method": "r²SCAN", "program": "our DFT code", "energy_above_hull_meV_per_atom": 0, "magnetic_order_without_4f_moments": "none"}, "notes_on_the_results": {"notes": ["The limits are from vacancies of Pr, Mo, B and O; the vacancies of whole MoO₄ and B₂O₅ ions; interstitial Pr, Mo, B and O; the antisites O on Pr, O on B, O on Mo, Pr on O, B on O, Mo on O, Mo on Pr, Mo on B, Pr on Mo and B on Mo. Of the sites of O, only three were calculated. Net charges are in brackets, with any spin. With its electrons paired, each is taken at its usual charges, or, if it has none, at growing charges of both signs, up to one that is too great for it, and beyond 4 only as far as its ions' full charges lead. Unpaired electrons are tried where one of those states has a level for them. A listed state needn't be the defect's stable one anywhere in the gap, and at a high charge may include carriers that the host traps beside it. No molecular ion was calculated as an interstitial. The supercell has 84 atoms, and its images lie 10.0 Å apart. There, at one mean-value k-point, away from Γ, VASP relaxed 181 defect structures with PBEsol, and then, with r²SCAN, each defect's best at each charge that it held. A relaxation stops, often at its first step in the second functional, once it is predicted to gain under 4 meV more in the first or 8 meV in the second, and that gain is counted. One that runs out of steps may have up to 50 meV left. The size correction (after Kumagai and Oba) uses a static permittivity of 9.6 to 11.4 by axis.", "Aligned by the mean electrostatic potential, HSE06's valence-band top lies 0.80 eV below r²SCAN's, and its conduction-band bottom 0.35 eV above r²SCAN's, whose gap is 3.58 eV with the supercell's settings. The 4f electrons of Pr are held in the core, so any band edge, level or trapping that they would bring is left out. HSE06 can make a gap this wide too narrow, and both limits too hopeful. In our tests the limits were up to 0.7 eV too hopeful in main-group oxides and nitrides, and the gaps fell shortest in salts, while those of titanates and a tantalate were about right. The chemical potentials are bounded by the crystal's competing phases, calculated in our DFT code with r²SCAN at 0 K, and by O₂ at 1000 K and 1 bar, with free energies from CODATA and the NIST-JANAF tables. Any lower form of its own formula is ignored.", "p-type limit: not settled, since a calculation gave no energy for Mo on Pr (3+), the atoms didn't settle around one form of B on O (5+) and the whole cell rearranged around one form of Pr on O (5+), which might pin first. The structures that did settle put it at 1.18 eV or more, counted from the valence-band top into the gap. With the Fermi level at that value, interstitial B (3+) and Mo on B (3+) cost nothing. This is with chemical potentials, counted from the elements at 0 K, of −8.15 eV for Pr, −5.47 eV for Mo, −4.94 eV for B and −1.10 eV for O, in equilibrium with O₂ gas at 1000 K and 1 bar and solid PrBO₃ from the Materials Project.", "In that growth, with the Fermi level at the valence-band top, the formation energies, in the order in which the donors would pin it, are −3.53 eV for interstitial B (3+), −3.53 eV for Mo on B (3+), −2.16 eV for the MoO₄ vacancy (2+), −3.78 eV for the B₂O₅ vacancy (4+), −2.61 eV for interstitial Pr (3+), −1.45 eV for Mo on B (2+, spin 1/2), −4.06 eV for interstitial Mo (6+), −3.32 eV for Pr on O (5+), −3.26 eV for interstitial Mo (5+, spin 1/2), −1.20 eV for the O vacancy (2+), −1.56 eV for Pr on O (4+, spin 1/2), −1.70 eV for B on O (5+), −0.57 eV for interstitial B (2+, spin 1/2), −1.12 eV for Mo on O (6+), −0.36 eV for Mo on O (5+, spin 1/2), −0.46 eV for Mo on O (7+, spin 1/2), −0.12 eV for interstitial Pr (2+, spin 1/2), 0.15 eV for Mo on O (8+), 0.16 eV for B on O (4+, spin 1/2), 0.95 eV for Pr on O (3+), 1.33 eV for B on O (3+), 1.85 eV for Mo on O (4+), 0.81 eV for the O vacancy (+, spin 1/2), 3.13 eV for Mo on O (3+, spin 1/2), 3.58 eV for B on O (2+, spin 1/2), 3.59 eV for Pr on O (2+, spin 1/2), 5.27 eV for Mo on O (2+), 3.91 eV for O on B (+), 6.60 eV for B on O (+, spin 1), 6.86 eV for Pr on O (+, spin 1), 7.56 eV for Mo on O (+, spin 1/2) and 7.81 eV for O on Mo (+, spin 1/2). Where a defect costs more at a greater charge, by these energies it never takes that charge with the Fermi level in the gap. For a lower form of B on O (3+), a lower form of Mo on O (8+) and a lower form of Mo on O (7+, spin 1/2) there is only a rough estimate from PBEsol, by which each would pin the Fermi level later. Interstitial B (3+) has 4 O at 1.45 to 1.53 Å, and 4 O atoms have moved 0.6 to 0.7 Å towards it.", "n-type limit: 0.49 eV, counted from the conduction-band bottom into the gap. With the Fermi level there, interstitial O (2−) costs nothing. This is in the growth that favours n-type doping most, with chemical potentials, counted from the elements at 0 K, of −6.12 eV for Pr, −1.45 eV for Mo, −2.95 eV for B and −2.44 eV for O, in equilibrium with solid PrBO₃ from the Materials Project, solid Pr₂Mo₃O₁₂ from the Materials Project and solid MoO₂ from the Materials Project.", "In that growth, with the Fermi level at the conduction-band bottom, the formation energies, in the order in which the acceptors would pin it, are −0.98 eV for interstitial O (2−), −1.06 eV for the Pr vacancy (3−), −0.79 eV for interstitial O (3−, spin 1/2), 0.06 eV for the B vacancy (3−), 0.63 eV for B on Mo (3−), 0.71 eV for Pr on Mo (3−), 1.86 eV for the Mo vacancy (6−), 2.91 eV for the Mo vacancy (7−, spin 1/2), 2.74 eV for the Mo vacancy (5−, spin 1/2), 4.58 eV for O on Mo (6−), 2.52 eV for O on Pr (3−), 6.10 eV for O on Mo (7−, spin 1/2), 4.76 eV for O on Mo (5−, spin 1/2), 1.96 eV for the B vacancy (2−, spin 1/2), 8.13 eV for O on Mo (8−), 2.13 eV for the Pr vacancy (2−, spin 1/2), 1.51 eV for interstitial O (−, spin 1/2), 3.12 eV for Pr on Mo (2−, spin 1/2), 7.17 eV for O on Mo (4−), 8.29 eV for Mo on O (4−), 6.37 eV for B on O (3−), 4.92 eV for O on Pr (2−, spin 1/2), 8.21 eV for O on Mo (3−, spin 1/2), 5.97 eV for Mo on O (2−), 9.58 eV for Pr on O (3−), 7.12 eV for B on O (2−, spin 1/2), 9.97 eV for O on Mo (2−, spin 1), 6.05 eV for O on B (−), 6.29 eV for Mo on O (−, spin 1/2), 6.95 eV for B on O (−), 7.93 eV for O on Pr (−), 8.24 eV for Pr on O (−) and 12.07 eV for O on Mo (−, spin 1/2). Where a defect costs more at a greater charge, by these energies it never takes that charge with the Fermi level in the gap. For a lower form of B on O (3−) there is only a rough estimate from PBEsol, by which it would pin the Fermi level later. Interstitial O (2−) has 1 Mo at 1.83 Å and 2 Pr at 2.40 to 2.53 Å, and 2 O atoms have moved 0.8 to 0.9 Å away from it.", "O on Pr (+), O on B (3+), O on B (2+) and O on Mo (2+) are left out, since each doesn't hold that charge here, and takes electrons from the valence band or from distant atoms. O on Pr (5−), O on Pr (4−), O on B (3−), O on B (2−), Pr on O (2−) and Mo on O (3−) are left out, since each doesn't hold that charge here, and gives electrons to the conduction band or to distant atoms. B on Mo (2−) is left out, since it gave no energy, so a limit may in truth lie deeper in the gap. Whether a defect holds a charge was tested only in PBEsol or r²SCAN, so a state that is left out might be held with the Fermi level between r²SCAN's band edge and HSE06's. One of the runs for each of O on Pr (+), O on Pr (5−), O on B (3−), O on Mo (8−) and O on Mo (−, spin 1/2) gave no usable energy, so a cheaper form may have been missed. A hole or an electron in a wide orbital that is made of a band's own states is taken to move with that band's edge from r²SCAN to HSE06. The formation energies above include that change, which is 0.71 eV for Pr on O (−) and 1.41 eV for Pr on O (3−).", "A self-trapped electron in the perfect crystal, which isn't counted here, costs nothing with the Fermi level 1.02 eV below the conduction-band bottom, so by this method it pins the Fermi level there first."]}, "run_times": {"this_property": ["Our DFT code, r²SCAN single point (28 atoms, 24 k-points): 22 s on 4 vCPUs (AMD EPYC).", "Our DFT code, HSE06 single point with band energies (28 atoms, 18 k-points, bands at 5 k-points): 2.9 min on 16 vCPUs (AMD EPYC).", "Our DFT code, r²SCAN single point with band energies (28 atoms, 64 k-points, bands at 4 k-points): 13 s on 16 vCPUs (AMD EPYC).", "Our DFT code, r²SCAN DFPT Γ-point phonons, permittivity and Born charges with their ground state (28 atoms, 24 k-points): 31 min on 16 vCPUs (AMD EPYC).", "pydefect, finite-size charge corrections, 249 runs: 2 to 4 s each on 4 vCPUs (AMD EPYC), summing to 11 min.", "Its runs, timed or not, include those on the perfect crystal, and any on an element, but not those behind its hull of competing phases."]}}